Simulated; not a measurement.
{"formula": "K3Ac2PuSe6", "space_group": "C2/m", "property": "refractive index and optical absorption", "method": {"name": "r²SCAN+rVV10 by independent particles, moved to HSE06's gap, without excitons, local fields, phonons or spin–orbit coupling", "program": "dft", "known_error": "We have no test on magnets, and in our tests on 54 other crystals with direct gaps over 1.2 eV, it missed the refractive index measured below the gap by 3% on average."}, "notes": ["Spin–orbit coupling, which is left out, splits a partly filled f shell, and may change the gap and this spectrum markedly.", "The onsets share the error of HSE06's gap. We have no test on such magnets, and in our tests on four magnetic dioxides of actinides HSE06 missed the measured gap by 0.3 eV on average.", "Coordinates of k are in the reciprocal axes of the conventional cell.", "The remaining notes are on the crystal's structure and ground state.", "A partly filled 5f shell has several states in r²SCAN, and a calculation can end in one that is up to 0.1 eV per atom above the lowest, with another gap and another ranking of the magnetic orders.", "r²SCAN puts the filled 5f levels of plutonium too high and the empty ones too low, so the real gap may be much wider than r²SCAN's.", "With spin–orbit coupling a gap in r²SCAN+rVV10 is usually too narrow, so it needn't be nearer the real one than the gap without.", "r²SCAN+rVV10 can choose the wrong magnetic order, or give one to a crystal that really has none."], "caution": "Some of these results are doubtful; see the notes after them.", "values": {"refractive_index_at_long_wavelengths": 2.07, "electronic_permittivity": 4.29, "refractive_index_at_589_nm": 2.14, "refractive_index_at_589_nm_by_polarisation": {"perpendicular to the ab plane": 2.05, "along b": 2.18, "along a": 2.18}, "birefringence_at_long_wavelengths": 0.111, "birefringence_at_589_nm": 0.133, "abbe_number": 21, "onset_of_direct_absorption_at_1_per_μm_eV": 3.18, "onset_above_band_gap_eV": 0.52, "onset_of_direct_absorption_at_10_per_μm_eV": 4.26, "direct_absorption_at_589_nm_per_μm": 0, "efficiency_of_an_ideal_solar_cell_0.5_μm_thick_by_direct_absorption_percent": 1.4}, "structure": {"cell": {"a": 7.754, "b": 13.387, "c": 7.984, "beta": 108.89}, "sites": [["K", "2a", 0, 0, 0], ["K", "4g", 0, 0.3322, 0], ["Ac", "4h", 0, 0.1665, 0.5], ["Pu", "2d", 0, 0.5, 0.5], ["Se", "4i", 0.2526, 0, 0.7179], ["Se", "8j", 0.2329, 0.3402, 0.7184]], "relaxed_in": "r²SCAN+rVV10", "starting_structure": "a calculated one from the Alexandria database"}, "ground_state": {"method": "r²SCAN+rVV10", "program": "dft", "energy_above_hull_meV_per_atom": 8, "magnetic_order": "ferromagnetic", "kind_of_order_is_decided_in_this_method": false}, "notes_on_the_results": {"notes": ["Every transition is moved up by 1.93 eV, which makes the least direct gap 2.93 eV, as in HSE06. The band gap in HSE06 is 2.66 eV, and without phonons nothing is absorbed between the two.", "The transition across r²SCAN+rVV10's least direct gap, at a point near k = (0, 0.78, 0), is forbidden or nearly so: its Kane energy 2|p|²/m is under 0.01 eV. The first transition at that point whose mean Kane energy is 1 eV or more lies 2.35 eV higher.", "Some polarisation reaches 1 per μm at 3.10 eV, but from 3.28 to 3.55 eV none does, and only at 3.91 eV do they all. The first polarisation lies at 8° from a and the last at 10° from c, 68° apart. In between, the strongest absorption falls back to 0.01 per μm, at 3.41 eV.", "Up to 10 eV, the mean ε₂, smoothed by 0.1 eV, has peaks of 4.8 at 6.0 eV and 7.5 at 8.4 eV.", "Sunlight (AM1.5G) offers 4.4 mA/cm² above the band gap of 2.66 eV, of which a film 500 nm thick on a mirror, with no reflection at its front, absorbs 0.7 by direct transitions. With only the radiative loss of a perfect absorber with that gap, a film's efficiency would be 1.4%. That is as uncertain as the absorption near the edge.", "The shift exceeds the gap that it corrects, so the strength of the absorption near the edge is uncertain. Where that absorption is strong, the index is uncertain too, even at long wavelengths. In a magnet one shift for all transitions is crude, and those within an ion's own shell, which colour many such crystals, are missing. With Pu, spin–orbit coupling could lower the edge by anything from almost nothing to about 1.2 eV, and no value from this spectrum is corrected for that. If p, d or f levels of Pu form a band edge, spin–orbit coupling mixes them, which can brighten a weak or forbidden transition, though not one that parity forbids, and can shrink the spread between polarisations. r²SCAN+rVV10 misplaces the f levels of Pu, so the transitions from or to them are unreliable.", "A weaker band lies below the main absorption, and the onset at 1 per μm may be either's.", "The remaining notes are on the crystal's structure and ground state.", "The ground state's moments on plutonium are the spins alone, without the orbital moments that spin–orbit coupling brings. The real moments on plutonium, and their order, may be quite different, or they may vanish.", "The magnetic order is undecided, since the lowest states are too close to rank with confidence."]}, "run_times": {"this_property": ["HSE06 single point with band energies, 2 runs (12 atoms, 18 k-points, bands at 6 k-points, spin-polarised): 8.8 to 12 min each on 32 vCPUs (Intel Xeon).", "PBEsol+U single point, 2 runs (12 atoms, 8 k-points, spin-polarised): 25 to 54 s each on 4 vCPUs (Intel Xeon).", "PBEsol+U search for the lowest filling of the orbitals (12 atoms, 8 k-points, spin-polarised, light settings): 2.5 min on 4 vCPUs (Intel Xeon).", "r²SCAN+rVV10 single point with independent-particle optics, 2 runs (12 atoms, 160 k-points, spin-polarised): 89 s (1 k-point for the optics, 56 empty bands) and 23 min (104 empty bands, k·p interpolation between the k-points) on 16 vCPUs.", "Together these used 18 vCPU-hours."]}}